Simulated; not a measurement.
{"formula": "Sc4Pt5In", "space_group": "P4/mmm", "property": "Bader charges", "method": {"name": "r²SCAN, with Bader's analysis of the density", "program": "our DFT code", "known_error": "In our tests on over 100 crystals, our DFT code's and VASP's mean charges of an element differed by 0.01 e in the median, and by about 0.3 e at most, in perchlorates, where our DFT code's match a calculation with all the electrons."}, "notes": ["Sites are numbered by element in the order of the structure's list, and are given only where an element's atoms differ by 0.05 e or more.", "A Bader charge is not an oxidation state: in a salt it's usually smaller, and in an alloy it also counts how the atoms share the space.", "Our own script averages the atoms' charges, and gives any maximum of the density on a bond between two like atoms of a non-metal or metalloid to those atoms.", "Electrons between the atoms, as in an electride, count as an atom's unless the density has a maximum there.", "The values leave out spin–orbit coupling."], "caution": "The crystal's structure or ground state is in some doubt; see the notes after the results.", "values": {"mean_charges_e": {"Sc": 1.69, "Pt": -1.51, "In": 0.76}, "charges_of_unlike_sites_e": {"Pt1": -1.67, "Pt2": -1.63, "Pt3": -1.3}, "mean_basin_volumes_Å3": {"Sc": 10.0, "Pt": 24.4, "In": 15.8}}, "structure": {"cell": {"a": 3.296, "c": 16.336}, "sites": [["Sc", "2g", 0, 0, 0.1007], ["Sc", "2g", 0, 0, 0.3024], ["Pt", "1c", 0.5, 0.5, 0], ["Pt", "2h", 0.5, 0.5, 0.2006], ["Pt", "2h", 0.5, 0.5, 0.3957], ["In", "1b", 0, 0, 0.5]], "relaxed_in": "r²SCAN", "starting_structure": "a calculated one from the Alexandria database"}, "ground_state": {"method": "r²SCAN", "program": "our DFT code", "energy_above_hull_meV_per_atom": 33, "magnetic_order": "none"}, "notes_on_the_results": {"notes": ["The remaining notes are on the crystal's structure and ground state.", "Another structure of this formula, one from our own calculations in space group P4/m, lies 33 meV per atom below the crystal."]}, "run_times": {"this_property": ["Our DFT code, r²SCAN single point with Bader charges (10 atoms, 484 k-points): 21 s on 4 vCPUs (AMD EPYC)."]}}